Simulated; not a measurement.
{"material": "A free film of polar orthorhombic (Pca2₁) Hf0.5Zr0.5O2 with (001) faces, 2 layers of cations thick, at its crystal's own lattice, with 1 × (OH⁻ added on the polarisation's positive face and H⁺ added on its negative one) in the cell", "series": ["A free film of polar orthorhombic (Pca2₁) Hf0.5Zr0.5O2 with (001) faces, at its crystal's own lattice, with 1 × (OH⁻ added on the polarisation's positive face and H⁺ added on its negative one) in the cell. What changes is the thickness.", "A free film of polar orthorhombic (Pca2₁) Hf0.5Zr0.5O2 with (001) faces, 2 layers of cations thick, at its crystal's own lattice. What changes is what cancels the polarisation's bound charge.", "A free film of a compound in the phase polar orthorhombic (Pca2₁) with (001) faces, 2 layers of cations thick, at its crystal's own lattice, with 1 × (OH⁻ added on the polarisation's positive face and H⁺ added on its negative one) in the cell. What changes is the compound."], "method": "Plane-wave PAW DFT in VASP 6.6.1, with static nuclei and a 600 eV cutoff, on a neutral periodic film of Zr2Hf2O9H2 with 14 Å of vacuum and a dipole correction. It was cut from the crystal's r²SCAN+rVV10 structure (indexed on a cell of 5.249, 5.038 and 5.061 Å at 90.0°, 90.0° and 90.0°), with a face of 5.038 × 5.249 Å at 90.0°. Hf and Zr fill alternate planes, which cross the film. Energies are on a 2×2 k-mesh that is shifted off Γ. Levels are on a 2×2 one with Γ, which can miss a band's edge, and so are HSE06's energies, as differences from r²SCAN+rVV10's. One-shot HSE06 is HSE06's energy and levels on r²SCAN+rVV10's orbitals, without self-consistency. There is no vibrational energy, substrate or electrode. The learned potential PET-MAD, with an electrostatic term of ours, relaxed 792 arrangements of a face on 1 cut of the crystal, with the inside held, and then 44 whole films. It also relaxed 7 starts made from the forms that like films take at another thickness or strain, in a smaller cell or in a like compound, or from its own with Hf and Zr exchanged. With steps from PET-MAD, r²SCAN+rVV10 relaxed 3 structures, and this is the lowest that keeps the phase. The others ended -0.04 and +0.05 eV from it. No larger cell was searched, and no other phase unless this film or a like one fell into it. Every atom was free, with no symmetry. The other functionals' values are single points on that structure and on its crystal's. By our own marks, a film keeps its phase if at most a twentieth of its middle layers' bonds break, as few are new, and as vectors they lie within 0.35 Å of the crystal's on average. A bond that moves by over 1.2 Å counts as broken.", "known_errors": ["We have no measured energy for this sort of ending.", "The crystals' ionisation energies in HSE06, one-shot or self-consistent, against 9 from photoemission on oxides and GaN: 7% off on average (our mark is 10%), and 3 are too large in size; the changes between them are 71% off (mark 50%), and 24 of 27 go the right way. This missed our marks.", "A search with twice the effort, from another seed, found a lower form, by over 0.02 J/m², in 3 of 34 films with an ending or moved ions that keep their phase. The largest gain was 0.09 J/m², or 8% of their mean surface energy.", "The records give the forms so found, but a film with no such start may have missed as much.", "With hydrogen on the faces, the levels depend on which of several nearly tied arrangements is lowest. In 33 of our first 94 watered films with several forms, those within 0.1 eV of each other differed by over 0.5 eV in the vacuum's step, and by up to 1.9 eV, or 30% of an ionisation energy.", "In PBEsol, Quantum ESPRESSO's energies for each area differ from VASP's by 1.1% on average, in 82 of our bare films.", "On average over the 306 of our bare Hf0.5Zr0.5O2 films that had both, one-shot HSE06 differs from self-consistent HSE06 by 0.2% in the energy for each area, +0.05 eV (+0.6%) in the ionisation energy and +0.13 eV (+2.4%) in the gap."], "doubts": ["Some of these results are doubtful; see the notes after them."], "thickness_at_the_crystal's_density_nm": 0.51, "r²SCAN+rVV10_phase": "Of the 14 bonds that its middle has as cut, it has broken 0, and it has made 0 new. As vectors they lie 0.27 Å from the crystal's. The coordination there is 5.5. So it keeps its phase. It is only metastable, as another film that was found lies 0.04 eV a cell (10 meV per cation) lower in r²SCAN+rVV10, at the same lattice. Of the 14 bonds that that one's middle has as cut, it has broken 0, and it has made 1 new. As vectors they lie 0.49 Å from the crystal's. The coordination there is 5.4. So it has left its phase, as it was cut.", "energies": {"about": "The film's energy over that of its crystal and the gases, for the area of its two faces, so it's their mean. The cell takes up 1 H2O, as free molecules at 0 K.", "surface_energy_J_per_m2": {"r²SCAN+rVV10": 1.345, "r²SCAN": 1.162, "PBEsol": 1.082, "LDA": 1.189, "one-shot HSE06": 1.083, "HSE06": 1.079, "spread_as_percent_of_the_main_value": 20}, "the_compound's_usual_phase": "monoclinic (P2₁/c)", "the_film's_energy_over_that_phase's_crystal_and_the_gases_meV_per_cation": {"r²SCAN+rVV10": 1149.0, "r²SCAN": 1014.5, "PBEsol": 948.6, "LDA": 1024.7, "one-shot HSE06": 960.4, "HSE06": 957.8}, "its_own_crystal's_part_of_that_meV_per_cation": {"r²SCAN+rVV10": 39.3, "r²SCAN": 55.3, "PBEsol": 55.8, "LDA": 43.9, "one-shot HSE06": 66.7, "HSE06": 67.1}, "energy_of_the_change_from_the_bare_film_eV": {"for": "each pair of charges", "r²SCAN+rVV10": -0.95, "r²SCAN": -0.718, "PBEsol": -0.791, "LDA": -1.368, "one-shot HSE06": -0.417, "HSE06": -0.421, "methods_agree_on_the_sign": "yes"}}, "r²SCAN+rVV10_stress": {"about": "The film's stress beyond its crystal's, as the mean of its two faces. It's positive where a face would shrink, and x is along the cell's first axis.", "surface_stress_N_per_m": {"xx": 1.18, "yy": -0.71, "xy": -2.5}}, "r²SCAN+rVV10_polarisation": {"the_crystal's_bound_charge_by_formal_charges": "0.91 e on each face of the cell (55 μC/cm²), positive on the bottom", "opposite_charge_of_the_moved_ions_e": 1, "cations'_mean_shift_against_the_anions_along_x_y_and_the_normal_A": {"in_the_crystal": [0.0, 0.0, -0.289], "in_the_film's_middle": [-0.042, -0.052, -0.333]}, "about_that_shift": "The film's is only rough, and can be about 0.1 Å off. It's taken from the anions that are bonded to its middle cations, so it weighs them unevenly and takes in the next layers too."}, "levels_eV": {"the_top's_vacuum_over_the_bottom's": {"r²SCAN+rVV10": -0.38, "r²SCAN": -0.38, "PBEsol": -0.41, "LDA": -0.43, "HSE06": -0.37}, "about_the_edges": "Against the vacuum beside each face. The film's own edges are its last filled and first empty levels, wherever in the film they lie. The crystal's edges are those of the bulk, placed by the mean potential at the middle layers' cations, so they leave out surface states and confinement.", "the_film's_own_edges": {"r²SCAN+rVV10": {"top": {"ionisation_energy": 6.37, "electron_affinity": 2.3}, "bottom": {"ionisation_energy": 6.76, "electron_affinity": 2.69}, "gap": 4.07}, "one-shot HSE06": {"top": {"ionisation_energy": 7.16, "electron_affinity": 1.93}, "bottom": {"ionisation_energy": 7.55, "electron_affinity": 2.31}, "gap": 5.24}, "HSE06": {"top": {"ionisation_energy": 7.13, "electron_affinity": 2.0}, "bottom": {"ionisation_energy": 7.5, "electron_affinity": 2.37}, "gap": 5.14}}, "the_crystal's_edges": {"r²SCAN+rVV10": {"top": {"ionisation_energy": 6.6, "electron_affinity": 2.02}, "bottom": {"ionisation_energy": 6.99, "electron_affinity": 2.4}, "gap": 4.58}, "one-shot HSE06": {"top": {"ionisation_energy": 7.36, "electron_affinity": 1.53}, "bottom": {"ionisation_energy": 7.74, "electron_affinity": 1.91}, "gap": 5.83}, "HSE06": {"top": {"ionisation_energy": 7.34, "electron_affinity": 1.62}, "bottom": {"ionisation_energy": 7.71, "electron_affinity": 1.99}, "gap": 5.73}}}, "r²SCAN+rVV10_structure": {"about": "Coordinations are Hoppe's effective ones, with their weighted bond lengths. An anion's charge is Bader's, with its hydrogens'. A face's anions are those down to 1.2 Å under its outer layer of cations.", "space_group_within_0.05_A": "P1", "its_cut_leaves_two_like_faces": false, "the_crystal": {"coordination": 6.8, "bond_A": 2.139, "bader_charge_e": 2.67, "anions": ["4 O on 3 cations at 2.11 Å, -1.33 e", "4 O on 4 cations at 2.18 Å, -1.34 e"]}, "layers_of_cations_from_the_top": {"coordination": [5.6, 5.4], "bond_A": [2.094, 2.081], "bader_charge_e": [2.62, 2.62]}, "spacings_between_them_A": [2.382], "their_changes_from_the_crystal's_percent": [-5.9], "each_face's_anions_and_any_foreign_ones_inside": {"top": ["1 O on 2 cations at 1.98 Å, -1.23 e", "2 O on 3 cations at 2.14 Å, -1.33 e", "1 O on 4 cations at 2.15 Å, -1.33 e", "1 OH on 2 cations at 2.20 Å, -0.68 e"], "bottom": ["2 O on 2 cations at 1.98 Å, -1.27 e", "1 O on 4 cations at 2.17 Å, -1.35 e", "1 OH on 2 cations at 2.25 Å, -0.70 e"]}, "cell_A": [[5.038, 0.0, 0.0], [-0.002, 5.249, 0.0], [0.0, 0.0, 19.8]], "fractional_positions": {"H": "0.4545 0.8840 0.6464; 0.7021 0.9165 0.3536", "O": "0.5375 0.7839 0.6116; 0.4687 0.2717 0.5996; 0.0759 0.8853 0.5211; 0.9296 0.3753 0.5196; 0.5552 0.7435 0.4852; 0.4707 0.2425 0.4680; 0.1205 0.6052 0.4045; 0.9269 0.1380 0.3886; 0.5617 0.7880 0.3592", "Zr": "0.2957 0.5216 0.5430; 0.7680 0.4828 0.4195", "Hf": "0.7036 0.0455 0.5419; 0.2394 0.9510 0.4247"}}, "notes_on_the_results": {"doubts": ["Its polar shift is only rough, and can be off by up to 40% of the crystal's. It's taken from its middle cations' bonded anions alone, as the film is too thin or too rearranged for their whole cages.", "No barrier towards the lower film was calculated, so this one may only rest on a shoulder on the way there.", "The bare film leaves this phase, so the energy of the change from it includes that, and is only rough. "]}, "run_times": ["a crystal's r²SCAN+rVV10 relaxation in VASP, with steps from PET-MAD, 6 runs (12 to 24 atoms): 219 to 776 s each on 16 vCPUs (AMD EPYC, Intel Xeon).", "a search of the faces with the learned potential PET-MAD, 5 runs (12 to 15 atoms): 113 to 213 s each on 16 vCPUs (AMD EPYC, Intel Xeon).", "a film's r²SCAN+rVV10 relaxation in VASP, with steps from PET-MAD, 8 runs (12 to 15 atoms): 178 to 1,176 s each on 8 vCPUs (AMD EPYC, Intel Xeon).", "relaxations with the learned potential PET-MAD, 4 runs (12 to 15 atoms): 26 to 41 s each on 8 vCPUs (AMD EPYC).", "a film's single points in VASP, in r²SCAN+rVV10, r²SCAN, PBEsol and the LDA, with Bader's charges by critic2, 2 runs (12 to 15 atoms): 192 to 200 s each on 8 vCPUs (AMD EPYC).", "a film's one-shot HSE06 single point in VASP, after one in r²SCAN+rVV10, 2 runs (12 to 15 atoms): 106 to 110 s each on 16 vCPUs (AMD EPYC, Intel Xeon).", "a film's HSE06 single point in VASP, after one in r²SCAN+rVV10, 2 runs (12 to 15 atoms): 282 to 480 s each on 16 vCPUs (AMD EPYC).", "a crystal's single points in VASP, in r²SCAN+rVV10, r²SCAN, PBEsol and the LDA, with Bader's charges by critic2 (12 atoms): 192 s on 8 vCPUs (AMD EPYC).", "a crystal's one-shot HSE06 single point in VASP, after one in r²SCAN+rVV10, 3 runs (12 atoms): 125 to 210 s each on 8 vCPUs (AMD EPYC).", "a crystal's HSE06 single point in VASP, after one in r²SCAN+rVV10 (12 atoms): 576 s on 16 vCPUs (Intel Xeon).", "a crystal's single points in VASP, in r²SCAN+rVV10, r²SCAN, PBEsol and the LDA, with Bader's charges by critic2, 2 runs (12 atoms): 215 to 322 s each on 16 vCPUs (AMD EPYC).", "a crystal's HSE06 single point in VASP, after one in r²SCAN+rVV10, 2 runs (12 atoms): 929 to 1,308 s each on 32 vCPUs (AMD EPYC).", "a molecule's r²SCAN+rVV10 relaxation in VASP, and its single points in the other functionals (3 atoms): 457 s on 16 vCPUs (AMD EPYC)."]}